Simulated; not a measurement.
{"formula": "LiSr2ReN4", "space_group": "P2_1/m", "property": "Raman spectrum", "method": {"name": "harmonic modes at Γ, from force constants, Born charges and Raman tensors by perturbation theory in r²SCAN, with Placzek's formula for a powder's areas at 532 nm and 300 K, off resonance", "program": "The DFT code, with our own scripts for the modes, their symmetries and their areas", "known_error": "In our tests on 40 insulators, half of 110 measured Raman lines were met within 1.4%, and nine in ten within 7%; the line of largest area was the one that is measured strongest in 8 of 10 crystals (whose spectra we took from memory), and no efficiency was set against a measured one."}, "notes": ["Strongest means of largest area. Widths aren't calculated, and a narrow line may stand taller.", "Only a few kinds of bond are examined in naming a mode's motion, so it may also stretch others.", "The values leave out spin–orbit coupling.", "The remaining notes are on the crystal's structure and ground state.", "The gap in r²SCAN is typically 20 to 30% too narrow, by our tests."], "caution": "Some of these results are doubtful; see the notes after them.", "values": {"lines_allowed_by_symmetry": 24, "strongest_line_cm-1": 971, "strongest_line_percent_of_area": 32, "strongest_line_efficiency_1e-9_per_cm_per_sr": 550, "total_efficiency_1e-9_per_cm_per_sr": 1700, "lines": [{"frequency_cm-1": 86, "symmetry": "Bg", "area_percent_of_strongest": 18, "kinetic_energy_and_motion": "Sr 73%, Re 17%"}, {"frequency_cm-1": 91, "symmetry": "Bg", "area_percent_of_strongest": 20, "kinetic_energy_and_motion": "Sr 85%"}, {"frequency_cm-1": 101, "symmetry": "Ag", "area_percent_of_strongest": 11, "kinetic_energy_and_motion": "Sr 95%"}, {"frequency_cm-1": 106, "symmetry": "Ag", "area_percent_of_strongest": 3, "kinetic_energy_and_motion": "Sr 51%, Re 43%"}, {"frequency_cm-1": 112, "symmetry": "Ag", "area_percent_of_strongest": 12, "kinetic_energy_and_motion": "Sr 52%, Re 38%"}, {"frequency_cm-1": 135, "symmetry": "Bg", "area_percent_of_strongest": 2, "kinetic_energy_and_motion": "Re 56%, Sr 25%, N 19%; shifts ReN₄ groups"}, {"frequency_cm-1": 139, "symmetry": "Ag", "area_percent_of_strongest": 3, "kinetic_energy_and_motion": "Re 56%, Sr 33%; shifts ReN₄ groups"}, {"frequency_cm-1": 175, "symmetry": "Ag", "area_percent_of_strongest": 4, "kinetic_energy_and_motion": "Sr 88%"}, {"frequency_cm-1": 195, "symmetry": "Ag", "area_percent_of_strongest": 5, "kinetic_energy_and_motion": "Sr 67%, Re 24%"}, {"frequency_cm-1": 227, "symmetry": "Bg", "area_percent_of_strongest": 1, "kinetic_energy_and_motion": "N 90%; turns ReN₄ groups"}, {"frequency_cm-1": 246, "symmetry": "Bg", "area_percent_of_strongest": 2, "kinetic_energy_and_motion": "N 92%; turns ReN₄ groups"}, {"frequency_cm-1": 262, "symmetry": "Ag", "area_percent_of_strongest": 3, "kinetic_energy_and_motion": "Li 62%, N 31%"}, {"frequency_cm-1": 267, "symmetry": "Ag", "area_percent_of_strongest": "<1", "kinetic_energy_and_motion": "N 65%, Li 30%; turns ReN₄ groups"}, {"frequency_cm-1": 370, "symmetry": "Bg", "area_percent_of_strongest": 9, "kinetic_energy_and_motion": "N 83%; bends ReN₄ groups"}, {"frequency_cm-1": 407, "symmetry": "Ag", "area_percent_of_strongest": 30, "kinetic_energy_and_motion": "N 93%; bends ReN₄ groups"}, {"frequency_cm-1": 410, "symmetry": "Bg", "area_percent_of_strongest": 33, "kinetic_energy_and_motion": "N 98%; bends ReN₄ groups"}, {"frequency_cm-1": 434, "symmetry": "Ag", "area_percent_of_strongest": 10, "kinetic_energy_and_motion": "N 55%, Li 37%; bends ReN₄ groups"}, {"frequency_cm-1": 451, "symmetry": "Ag", "area_percent_of_strongest": 2, "kinetic_energy_and_motion": "N 82%; bends ReN₄ groups"}, {"frequency_cm-1": 461, "symmetry": "Ag", "area_percent_of_strongest": 6, "kinetic_energy_and_motion": "N 54%, Li 44%"}, {"frequency_cm-1": 470, "symmetry": "Bg", "area_percent_of_strongest": 2, "kinetic_energy_and_motion": "Li 86%"}, {"frequency_cm-1": 770, "symmetry": "Ag", "area_percent_of_strongest": 17, "kinetic_energy_and_motion": "N 89%; stretches Re–N antisymmetrically"}, {"frequency_cm-1": 818, "symmetry": "Ag", "area_percent_of_strongest": 14, "kinetic_energy_and_motion": "N 91%; stretches Re–N antisymmetrically"}, {"frequency_cm-1": 833, "symmetry": "Bg", "area_percent_of_strongest": "<1", "kinetic_energy_and_motion": "N 91%; stretches Re–N antisymmetrically"}, {"frequency_cm-1": 971, "symmetry": "Ag", "area_percent_of_strongest": 100, "kinetic_energy_and_motion": "N 99%; stretches Re–N symmetrically"}], "optical_modes_by_where_symmetry_allows_them": {"Raman": "15Ag + 9Bg", "infrared": "8Au + 13Bu"}, "mean_electronic_permittivity": 4.87}, "structure": {"cell": {"a": 6.167, "b": 5.852, "c": 6.888, "beta": 106.51}, "sites": [["Li", "2e", 0.1904, 0.25, 0.3106], ["Sr", "2e", 0.7175, 0.25, 0.4311], ["Sr", "2e", 0.7614, 0.25, 0.9432], ["Re", "2e", 0.2168, 0.25, 0.798], ["N", "2e", 0.3817, 0.25, 0.0625], ["N", "2e", 0.3994, 0.25, 0.6283], ["N", "4f", 0.0302, 0.0054, 0.7482]], "relaxed_in": "r²SCAN", "starting_structure": "a calculated one from the Materials Project"}, "ground_state": {"method": "r²SCAN", "program": "dft", "energy_above_hull_meV_per_atom": 0, "magnetic_order": "none"}, "notes_on_the_results": {"notes": ["In the vibration at 971 cm⁻¹, with the largest move of an atom taken as 0.1 Å, the first-order changes of length include +0.06 to +0.10 Å for Re–N (1.81 to 1.84 Å long, and changing most at 1.81), −0.11 to −0.01 Å for Li–N (1.98 to 2.34 Å long, and changing most at 1.98) and −0.06 to +0.01 Å for Sr–N (2.62 to 3.05 Å long, and changing most at 2.78).", "For the three strongest lines, the sites with at least 15% of the kinetic energy are: N3 (72%) in the Ag line at 971 cm⁻¹; N3 (65%) and N1 (29%) in the Bg line at 410 cm⁻¹; N2 (43%) and N1 (40%) in the Ag line at 407 cm⁻¹. An element's sites are numbered in the structure's order.", "With a least direct gap of only 2.22 eV in r²SCAN, the Raman strengths are rough, and in our test a gap of 1.2 eV gave ZnO the wrong strongest line. They grow fast as a gap narrows, so any error in the gap shows in them, and a laser of 2.33 eV that is near the real gap, or above it, gives other strengths, by resonance.", "A separate calculation of its harmonic spectrum, by frozen waves, found no imaginary mode at its own wavevectors."]}, "run_times": {"this_property": ["r²SCAN DFPT Γ-point phonons, permittivity and Born charges with their ground state (16 atoms, 60 k-points, further k-points of its own for the field's response): 38 s on 16 vCPUs (AMD EPYC).", "r²SCAN DFPT Raman tensors and χ⁽²⁾ with their ground state (16 atoms, 4×4×4 k-mesh, further k-points of its own for the field's response): 2.4 min on 16 vCPUs (Intel Xeon).", "Together these used 49 vCPU-minutes."]}}